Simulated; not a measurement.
{"formula": "Bi3NbO7", "space_group": "P-1", "property": "effective masses", "method": {"name": "r²SCAN without spin–orbit coupling or phonons, as the bare bands' conductivity masses, averaged over each edge's carriers at 300 K", "program": "The DFT code and BoltzTraP2 26.3.1", "known_error": "Without spin–orbit coupling, masses in compounds of Tl, Pb, Bi, Po or At can be far off, and in our tests on two lead chalcogenides were about four times the measured ones or more."}, "notes": ["A carrier's mass is the harmonic mean over directions.", "The distance to the next band is the least at one k-point, among the states within 0.1 eV of the edge.", "Spin–orbit coupling on its heavy atoms can change the masses markedly.", "Coordinates of k are in the reciprocal axes of the conventional cell.", "The remaining notes are on the crystal's structure and ground state.", "With spin–orbit coupling a gap in r²SCAN is usually too narrow, so it needn't be nearer the real one than the gap without."], "structure": {"cell": {"a": 6.657, "b": 6.966, "c": 7.64, "alpha": 73.15, "beta": 88.9, "gamma": 75.6}, "sites": [["Bi", "2i", 0.2599, 0.4884, 0.3805], ["Bi", "2i", 0.2657, 0.5389, 0.8719], ["Bi", "2i", 0.4841, 0.0148, 0.7569], ["Nb", "1a", 0, 0, 0], ["Nb", "1b", 0, 0, 0.5], ["O", "2i", 0.0924, 0.9295, 0.7684], ["O", "2i", 0.1036, 0.6978, 0.1264], ["O", "2i", 0.0972, 0.697, 0.5278], ["O", "2i", 0.2752, 0.0392, 0.4337], ["O", "2i", 0.2753, 0.0501, 0.0331], ["O", "2i", 0.4736, 0.3819, 0.689], ["O", "2i", 0.4725, 0.3343, 0.1292]], "relaxed_in": "r²SCAN", "starting_structure": "a guess, made by putting other elements into another crystal's structure, and relaxing or resizing it with learned potentials"}, "values": {"electron_mass_mₑ": 1.5, "electron_masses_by_direction_mₑ": {"at 14° from [111]": 1.1, "at 10° from [1−11]": 1.5, "at 5° from [10−1]": 2.2}, "electron_density_of_states_mass_mₑ": 2.7, "effective_density_of_conduction_states_at_300_K_per_cm3": 1.1e+20, "conduction_bottom_at": "near k = (0.29, 0.09, −0.41)", "distance_to_the_next_conduction_band_eV": 0.23, "hole_mass_mₑ": 1.1, "hole_masses_by_direction_mₑ": {"at 22° from [110]": 0.65, "at 16° from [011]": 1.6, "at 12° from [1−11]": 2.3}, "hole_density_of_states_mass_mₑ": 1.4, "effective_density_of_valence_states_at_300_K_per_cm3": 4e+19, "valence_top_at": "zone-boundary point k = (0.5, 0.5, 0)", "distance_to_the_next_valence_band_eV": 0.3}, "ground_state": {"method": "r²SCAN", "program": "dft", "energy_above_hull_meV_per_atom": 0, "magnetic_order": "none"}, "notes_on_the_results": {"notes": ["The remaining notes are on the crystal's structure and ground state.", "Without spin–orbit coupling, a wide gap in r²SCAN of an oxide of Bi is typically within about 10% of the measured edge of absorption."]}, "run_times": {"this_property": ["r²SCAN single point with band energies, 5 runs (22 atoms, 36 k-points): from 14 s (bands at 91 k-points) to 47 s (bands at 320 k-points) on 16 vCPUs (AMD EPYC), summing to 2.3 min.", "r²SCAN single point with band energies (22 atoms, 36 k-points, bands at 1 k-point): 15 s on 4 vCPUs (AMD EPYC).", "BoltzTraP2, band interpolation and Boltzmann transport (22 atoms, 5 bands, 596 irreducible k-points): 11 s on 4 vCPUs (AMD EPYC).", "Together these used 38 vCPU-minutes."]}}